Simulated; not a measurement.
{"formula": "NiAl", "space_group": "Pmmn", "property": "electric field gradients and quadrupole couplings", "method": {"name": "r²SCAN", "program": "our DFT code", "known_error": "In our tests on 74 crystals, 83 quadrupole couplings of various elements lay typically 10% from the measured ones, and within 25% four times in five, though small ones can be far off."}, "notes": ["The gradients are for atoms at rest. Vzz is the tensor's principal value of largest size. A coupling is the size of eQVzz/h, for the isotope's tabulated quadrupole moment Q (Stone, IAEA, INDC(NDS)-0833, 2021). A site's number counts its element's sites in the structure's order."], "caution": "Some of these results are doubtful; see the notes after them.", "values": {"sites": {"Ni1": {"Vzz_1e21_V_per_m2": 0.4, "asymmetry": 0.38, "isotope": "61Ni", "quadrupole_coupling_size_MHz": 1.55, "highest_NQR_line_MHz": 0.792}, "Ni2": {"Vzz_1e21_V_per_m2": 2.04, "asymmetry": 0.2, "isotope": "61Ni", "quadrupole_coupling_size_MHz": 8.01, "highest_NQR_line_MHz": 4.03}, "Al1": {"Vzz_1e21_V_per_m2": 0.07, "asymmetry": 0.85, "Vzz_axis": "along c", "isotope": "27Al", "quadrupole_coupling_size_MHz": 0.251, "highest_NQR_line_MHz": 0.068}, "Al2": {"Vzz_1e21_V_per_m2": -0.99, "asymmetry": 0.06, "Vzz_axis": "at 66° to its shortest bond (to Ni)", "isotope": "27Al", "quadrupole_coupling_size_MHz": 3.49, "highest_NQR_line_MHz": 1.05}}}, "structure": {"origin_choice": 2, "cell": {"a": 2.857, "b": 12.336, "c": 4.047}, "sites": [["Ni", "2a", 0.25, 0.25, 0.0933], ["Ni", "4e", 0.25, 0.0865, 0.5962], ["Al", "2b", 0.25, 0.75, 0.4068], ["Al", "4e", 0.25, 0.5889, 0.9037]], "relaxed_in": "r²SCAN", "starting_structure": "a calculated one from the Alexandria database"}, "ground_state": {"method": "r²SCAN", "program": "our DFT code", "energy_above_hull_meV_per_atom": 69, "magnetic_order": "none"}, "notes_on_the_results": {"notes": ["At Al1, a coarser mesh of k-points changes the gradient by 10%.", "By Löwdin's projections, Al1's p orbital along the axis of Vzz holds 0.82 electrons, and the two across it 0.82 each on average; Al2's p orbital along the axis of Vzz holds 0.88 electrons, and the two across it 0.79 each on average. These counts move charge from anions to cations, so they compare only between sites with like neighbours, and to about 0.03 electron. In our tests an imbalance of under 0.2 electron followed the gradient poorly.", "The gradient at Ni1 and Ni2 is less sure than the known error says. In our repeats of gradients over 0.3 × 10²¹ V/m² that passed our other checks, our DFT code's and VASP's sizes differed by over a quarter at 17 of 48 sites of Ni and 12 of 44 of Ir, against 4% of all others.", "At Ni1 and Ni2, a coarser mesh of k-points may change the gradient by up to a quarter, or by 0.04 × 10²¹ V/m² where it is small.", "Where the asymmetry is near 1, Vzz's sign and axis say little.", "The remaining notes are on the crystal's structure and ground state.", "The crystal lies 69 meV per atom above another structure of this formula, a measured one (COD 9008802) in space group Pm-3m."]}, "run_times": {"this_property": ["Our DFT code, r²SCAN single point with electric field gradients (12 atoms, 1,344 k-points): 23 s on 16 vCPUs (Intel Xeon).", "Our DFT code, r²SCAN single point with electric field gradients (12 atoms, 594 k-points): 32 s on 4 vCPUs (Intel Xeon).", "Our DFT code, r²SCAN single point (12 atoms, 594 k-points): 53 s on 4 vCPUs (Intel Xeon).", "Together these used 12 vCPU-minutes."]}}